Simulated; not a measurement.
{"property": "migration barrier, by several methods", "host": "TiO2", "host_structure": "rutile", "defect": "interstitial Br", "charge": 1, "unpaired_electrons": 0, "definition": "The highest point of the lowest path that was found on which the guest can travel without end in at least one direction, counted from the defect's lowest form (a form is a relaxed local minimum), at a fixed charge and spin. As for diffusion in equilibrium, the path needn't pass through that form, though a guest that starts there has to get out of it first. The guest may take a host atom's site while that atom stays beside it (within 3.3 Å for the lowest form, unless the path has a lower one, and about 4.5 Å on the way, or 0.3 Å more in the larger cell). It leaves out the energy to form the defect, and any trapping at others. That path is r²SCAN's, for travel in all three dimensions, to within about 0.05 eV. A rough first look in r²SCAN tried the charges +1 and −1. This one was taken as the lowest of those over part of the gap. It needn't be the stable one at a given Fermi level.", "in_every_method": "The structures are r²SCAN's, in fixed supercells on the host's r²SCAN lattice, and the other methods' values are at those. A method shares the doubts of those that it builds on. There is no zero-point, thermal or spin–orbit term, and the two functionals have no added dispersion term. The values are for supercells with no spin polarisation, and a state with opposite moments on two parts of the defect can be lower. A charged cell has a uniform background, and no correction, which would nearly cancel in a barrier.", "check_against_measurements": "The only measured barriers of interstitials in oxides were of H, Li and He in TiO₂, SnO₂ and In₂O₃. The methods agreed far better with each other than with those. The search can miss a lower form or path, which no later method would mend, and a measured barrier can include trapping or be along a harder direction.", "methods": [{"method": "r²SCAN", "program": "dft", "how": "Plane-wave PAW DFT, on the host's r²SCAN lattice, with the supercell fixed and all atoms free. Forms were relaxed from many starts and joined by climbing-image elastic bands, in r²SCAN at 420 eV, in 72 sites with one mean-value k-point. The search then went on from its low forms and hops in 270 sites with one mean-value k-point. In all it took 93 relaxations and 88 bands in r²SCAN. r²SCAN's barrier is from single points on the deciding structures, at 520 eV with 2×2×2 k-points. Those runs were made earlier, and aren't among the times below.", "known_error": "It missed 5 measured barriers in oxides by 0.42 eV on average (at worst 1.16 too low).", "barrier_eV": 0.94}, {"method": "HSE06", "program": "dft", "how": "r²SCAN's value, plus the change from r²SCAN to HSE06 in self-consistent single points, in 72 sites at 520 eV with one mean-value k-point.", "known_error": "It missed 5 measured barriers in oxides by 0.44 eV on average (at worst 1.17 too low).", "barrier_eV": 1.01}, {"method": "RPA+ on r²SCAN's orbitals", "program": "dft", "how": "r²SCAN's value, plus the change from r²SCAN to exact exchange with random-phase correlation and a local short-range correction, evaluated once on r²SCAN's orbitals. That is for the whole cell of 72 sites at 500 eV, without the cores' correlation, at the one k-point (½, ½, 0).", "known_error": "It missed 5 measured barriers in oxides by 0.47 eV on average (at worst 1.16 too low). Another k-point moved its change by up to 0.24 eV in a test with a small gap, and by 0.03 or less in four others.", "barrier_eV": 0.88, "each_run_with_its_scf": ["10.3 minutes on 32 vCPUs, with 17 GiB", "11.6 minutes on 32 vCPUs, with 17 GiB"]}, {"method": "RPA+ on HSE06's orbitals", "program": "dft", "how": "HSE06's value, plus the change from HSE06 to exact exchange with random-phase correlation and a local short-range correction, evaluated once on HSE06's orbitals. That is for the whole cell of 72 sites at 500 eV, without the cores' correlation, at the one k-point (½, ½, 0).", "known_error": "It missed 5 measured barriers in oxides by 0.47 eV on average (at worst 1.16 too low). Other k-points moved its change by up to 0.05 eV in five hops in Si and Ge.", "barrier_eV": 0.92, "each_run_with_its_scf": ["13.7 minutes on 32 vCPUs, with 22 GiB", "14.4 minutes on 32 vCPUs, with 22 GiB"]}, {"method": "CCSD(T) embedded in RPA+", "program": "dft", "how": "The value in RPA+ on HSE06's orbitals, plus the change when coupled cluster with singles, doubles and perturbative triples replaces it for 62 electrons on and around 1 Br, 1 Ti and 6 O, in the same cell and at the same k-point. It keeps about 8 to 11 virtual natural orbitals for each occupied one, with an MP2 correction for more. The rest of the crystal stays in RPA+.", "known_error": "It missed 5 measured barriers in oxides by 0.46 eV on average (at worst 1.13 too low). A larger region or more virtual orbitals moved it by up to 0.03 eV in five simple closed-shell hops.", "barrier_eV": 0.93, "each_run_with_its_scf_and_rpa": ["37.9 minutes on 32 vCPUs, with 40 GiB", "43.1 minutes on 32 vCPUs, with 40 GiB"]}], "warnings_in_those_runs": {"correlation_precision": "With these settings, the correlated method runs partly below double precision."}, "structures": {"about": "r²SCAN's places in the smaller cell, in Å, of the atoms near the change, at the minimum and then at the saddle, where like atoms are paired by nearness. The saddle needn't lie beside the minimum, so the arrows needn't show a single hop, and an atom's periodic image may be nearer to the guest than the place that is shown. A star marks CCSD(T)'s region.", "unit_cell_ang": [[4.597, 0.0, 0.0], [0.0, 4.597, 0.0], [0.0, 0.0, 2.953]], "supercell_ang": [[9.194, 0.0, 0.0], [0.0, 9.194, 0.0], [4.597, 4.597, 8.86]], "atoms": ["Br* 0.00 0.00 0.00 → 0.70 0.52 0.65", "Ti* -2.82 0.24 0.60 → -2.02 0.36 0.66", "O* -2.37 -1.52 0.65 → -2.47 -1.35 0.66", "O* -2.05 0.98 2.10 → -1.88 1.09 2.31", "O* -2.25 1.00 -0.96 → -1.88 1.09 -0.99", "O* 0.34 1.79 0.71 → -0.07 2.18 0.66", "O* -0.34 -1.42 -1.20 → -0.21 -1.08 -1.07", "O* -4.20 1.56 0.67 → -3.82 1.25 0.66", "O 2.33 -1.44 0.67 → 2.08 -1.18 0.65", "O -4.52 -0.67 -0.72 → -4.70 -0.87 -0.81", "O -4.50 -0.67 2.03 → -4.71 -0.88 2.13", "Ti -0.97 0.10 -2.29 → -0.92 0.01 -2.31", "O 0.04 -0.89 2.41 → -0.21 -1.08 2.38", "Ti 1.27 2.37 2.20 → 1.29 2.49 2.18", "Ti 1.36 2.55 -0.80 → 1.28 2.50 -0.87", "O 2.68 0.99 -0.80 → 2.93 1.10 -0.80", "O 2.65 0.95 2.14 → 2.93 1.10 2.12", "O 0.35 1.56 -2.33 → 0.45 1.46 -2.24", "Ti 1.34 -2.35 -0.85 → 1.21 -2.28 -0.85", "Ti -3.31 2.66 -0.87 → -3.35 2.52 -0.93", "Ti -3.33 2.59 2.22 → -3.36 2.52 2.25", "Ti 3.43 0.05 0.66 → 3.74 0.03 0.66", "O -2.38 3.33 0.65 → -2.41 3.35 0.66", "Ti -3.30 -2.38 -0.87 → -3.32 -2.34 -0.87", "O 0.35 1.53 3.59 → 0.45 1.46 3.55", "Ti -3.31 -2.34 2.19 → -3.32 -2.35 2.18", "O 2.26 3.30 0.66 → 2.22 3.27 0.66", "Ti -1.02 0.06 3.49 → -0.92 0.01 3.63", "O 0.39 -3.09 0.69 → 0.43 -3.12 0.66", "Ti 1.30 -2.21 2.17 → 1.21 -2.27 2.18"]}, "run_times": ["r²SCAN single point, in the DFT code, 2 runs (73 atoms): 10 s each on 16 vCPUs (AMD EPYC).", "HSE06 single point, in the DFT code, 2 runs (73 atoms): 35 to 43 s each on 16 vCPUs (Intel Xeon).", "RPA+ single point on r²SCAN's orbitals, in the DFT code, 2 runs (73 atoms): 617 to 700 s each on 32 vCPUs (AMD EPYC).", "RPA+ single point on HSE06's orbitals, in the DFT code, 2 runs (73 atoms): 825 to 867 s each on 32 vCPUs (AMD EPYC).", "CCSD(T) within RPA+ single point on HSE06's orbitals, in the DFT code, 2 runs (73 atoms): 2,277 to 2,585 s each on 32 vCPUs (AMD EPYC)."]}